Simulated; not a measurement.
{"formula": "HfTi2Se", "space_group": "Cmcm", "property": "optical response and colour of a metal", "method": {"name": "r²SCAN", "program": "dft", "known_error": "In our tests on 21 metals, its reflectance near 633 nm missed the measured one by 4 percentage points in the median, but by 19 to 28 in copper, TiN and AuAl₂, and in an earlier test by 38 in VN."}, "notes": ["The spectrum is that of independent particles, without local fields or spin–orbit coupling. The free electrons' damping isn't calculated, but taken as 0.1 eV. The transitions between bands are smeared by 0.1 eV, and their lifetimes, which would smooth peaks and dips, are left out.", "A reflectance is a flat surface's at normal incidence, and the colour is that of its mirror reflection in daylight. They and ε are means over polarisations. The film is free-standing and has that mean ε, and the sunlight is AM1.5G. The sphere is far smaller than the wavelength, and a value for a range is a mean over photon energy. The dip is the lowest clear local minimum from 390 to 750 nm, and its place is only rough.", "The lowest plasmon is taken as the first energy at which ε₁ rises through zero with an ε₂ under 2, or under 5 if that zero is sharp. The strongest peak of energy loss can lie far higher. Over 8 eV ε₁ often grazes zero, so the plasmon can be many eV wide, and another zero could have counted. Its energy hasn't been tested against measurement."], "values": {"unscreened_plasma_energy_of_free_electrons_eV": 2.4, "least_unscreened_plasma_energy_over_polarisations_eV": 2.27, "polarisation_of_plasmon_and_onset": "along c", "lowest_plasmon_eV": 19.64, "interband_onset_eV": null, "reflectance_percent": {"450 nm": 48, "550 nm": 51, "633 nm": 53, "650 nm": 53}, "permittivity_at_633_nm": {"ε1": 2.3, "ε2": 22}, "dip_in_reflectance": {"wavelength_nm": 480, "reflectance_percent": 47}, "interband_ε2": {"0.5 eV": 58, "0.75 eV": 48, "1 eV": 42, "1.25 eV": 31, "1.5 eV": 28, "2 eV": 21, "3 eV": 18, "5 eV": 8.4}, "colour_CIELAB": {"L*": 77, "a*": 2, "b*": 3, "C*": 4}, "sunlight_absorbed_by_an_opaque_piece_percent": 44, "daylight_through_a_10_nm_film_percent": 24, "width_of_hyperbolic_range_eV": 0.0, "absorption_of_a_small_sphere_in_water_um2_per_um3": {"400 to 700 nm": 13, "700 to 1350 nm": 4.7}, "mean_interband_ε2_from_800_to_2500_nm": 40}, "structure": {"cell": {"a": 3.528, "b": 9.822, "c": 8.025}, "sites": [["Hf", "4c", 0, 0.051, 0.25], ["Ti", "8f", 0, 0.3607, 0.0423], ["Se", "4c", 0, 0.7677, 0.25]], "relaxed_in": "r²SCAN", "starting_structure": "a guess, made by putting other elements into another crystal's structure, and relaxing or resizing it with learned potentials"}, "ground_state": {"method": "r²SCAN", "program": "dft", "energy_above_hull_meV_per_atom": 0, "magnetic_order": "none"}, "notes_on_the_results": {"notes": ["The free electrons' plasma energy is 2.40 eV (2.4 along a, 2.3 along b and 2.5 along c). The plasmon is given for light polarised along c, where the crystal conducts best. That polarisation's ε₁ first rises through zero at 0.37 eV, but with an ε₂ of 60 that is too damped to count as a plasmon. The lowest zero that is sharp, or has little loss, is the plasmon at 19.64 eV. By axis, the lowest plasmons are: 7.21 eV (a zero at 0.27 eV is too damped) along a, none under 8 eV (a zero at 0.26 eV is too damped) along b and none under 8 eV (a zero at 0.37 eV is too damped) along c.", "For light polarised along c, the ε₂ of the transitions between bands is already over 1 at 0.3 eV, the lowest energy that is looked at, so no onset is given. A clear window, in which it stays under 1 just above the plasmon, is looked for only where the plasmon lies under 5 eV.", "At 633 nm, by axis, ε is 2.6 + 20i along a, −1.5 + 24i along b and 5.6 + 21i along c. Depending on the polarisation, it reflects 51% along a, 58% along b and 51% along c, a contrast of 7 points.", "The absorption of a small sphere of it in water has no strong, clear peak between 0.5 and 5 eV, but rises to 62 μm² per μm³ by 5 eV. The sphere's plasmon needs ε₁ near −3.5 and a small ε₂.", "From 1.47 eV to 2.44 eV, ε₁ is negative for one polarisation and positive for another, and that is the widest of several such stretches. But to count as hyperbolic it has to be larger in size than ε₂ in both, and no such range is 0.05 eV wide. Within that stretch it comes nearest at 2.24 eV, where ε is 0.78 + 16i along a, −3.8 + 18i along b and 5.1 + 19i along c."]}, "run_times": {"this_property": ["r²SCAN single point with independent-particle optics (8 atoms, 432 k-points, 216-point k-mesh for the optics, 139 bands, k·p interpolation between the k-points): 1.9 min on 4 vCPUs (AMD EPYC)."]}}